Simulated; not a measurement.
{"formula": "DySb", "space_group": "Pm-3m", "property": "Mössbauer parameters", "of": {"nucleus": "121Sb"}, "method": {"name": "r²SCAN+rVV10", "program": "our DFT code", "known_error": "In our tests its isomer shifts missed 16 measured ones by 0.5 mm/s on average, and its quadrupole couplings missed 83 measured ones of various elements, three of them Sb's, by 10% in the median."}, "notes": ["The parameters are for atoms at rest. Velocities are for the γ ray of 37.13 keV.", "The isomer shift is against InSb, from the density at the nucleus by a straight line that is fitted to the measured shifts of 16 sites. In our tests that line put InSb itself at +0.47 mm/s, and not at zero. How well it ranks similar crystals hasn't been tested. Any hyperfine field from the 4f moments of Dy is left out.", "The values leave out spin–orbit coupling.", "The remaining notes are on the crystal's structure and ground state.", "Dy is calculated as trivalent, with its 4f electrons held in the core, so their moment and levels are left out. Its PAW file is pslibrary's, regenerated with an added f projector that was set by agreement with VASP.", "The ground state's values with spin–orbit coupling are our DFT code's without it, plus the changes that VASP finds in r²SCAN, since our DFT code can't add it with our PAW files that hold 4f electrons in the core."], "values": {"sites": {"Sb": {"isomer_shift_mm_per_s": 0.46, "quadrupole_coupling_mm_per_s": 0}}}, "structure": {"cell": {"a": 3.766}, "sites": [["Dy", "1a", 0, 0, 0], ["Sb", "1b", 0.5, 0.5, 0.5]], "relaxed_in": "r²SCAN+rVV10", "starting_structure": "a calculated one from the Open Quantum Materials Database"}, "ground_state": {"method": "r²SCAN+rVV10", "program": "our DFT code", "energy_above_hull_meV_per_atom": 428, "magnetic_order_without_4f_moments": "none"}, "notes_on_the_results": {"notes": ["By Löwdin's projections, Sb's valence shell holds 1.58 s and 3.79 p electrons. These counts move charge from anions to cations, so they compare only between sites with like neighbours, and to about 0.03 electron. In a few test crystals an s electron was worth about −19 mm/s of shift, and a p electron +1.", "The remaining notes are on the crystal's structure and ground state.", "The crystal lies 428 meV per atom above another structure of this formula, a measured one (COD 9008625) in space group Fm-3m."]}, "run_times": {"this_property": ["Our DFT code, r²SCAN+rVV10 single point with electric field gradients, 2 runs (2 atoms): 10 s (8,788 k-points) and 17 s (19,652 k-points) on 4 vCPUs (Intel Xeon).", "Our DFT code, r²SCAN+rVV10 single point (2 atoms, 4,000 k-points): 8 s on 4 vCPUs (Intel Xeon).", "Together these used 2.3 vCPU-minutes."]}}